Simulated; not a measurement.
{"formula": "K3LaPu2Se6", "space_group": "C2/m", "property": "a calculation that gave no result", "of": {"calculation": "an absorption spectrum", "settings": {"gap": "HSE06", "wavelength": 589, "thickness": 500}}, "method": {"name": "an absorption spectrum, for the crystal as relaxed in r²SCAN+rVV10", "program": "dft"}, "notes": ["The remaining notes are on the crystal's structure and ground state.", "A partly filled 5f shell has several states in r²SCAN, and a calculation can end in one that is up to 0.1 eV per atom above the lowest, with another gap and another ranking of the magnetic orders.", "With moments on an open 5f shell, the gap in r²SCAN+rVV10 was typically one to two thirds of HSE06's in our tests, both without spin–orbit coupling, which may narrow them.", "r²SCAN+rVV10 can choose the wrong magnetic order, or give one to a crystal that really has none."], "caution": "The crystal's structure or ground state is in some doubt; see the notes after the results.", "structure": {"cell": {"a": 7.515, "b": 13.013, "c": 7.924, "beta": 108.47}, "sites": [["K", "2a", 0, 0, 0], ["K", "4g", 0, 0.3345, 0], ["La", "2d", 0, 0.5, 0.5], ["Pu", "4h", 0, 0.1668, 0.5], ["Se", "4i", 0.2309, 0, 0.7121], ["Se", "8j", 0.2408, 0.33, 0.712]], "relaxed_in": "r²SCAN+rVV10", "starting_structure": "a calculated one from the Alexandria database"}, "ground_state": {"method": "r²SCAN+rVV10", "program": "dft", "energy_above_hull_meV_per_atom": 2, "magnetic_order": "antiferromagnetic"}, "notes_on_the_results": {"notes": ["It was stopped before it finished.", "The remaining notes are on the crystal's structure and ground state.", "The ground state's moments on plutonium are the spins alone, without the orbital moments that spin–orbit coupling brings. The real moments on plutonium, and their order, may be quite different, or they may vanish.", "In its magnetic order, a distortion shifts atoms by up to 0.01 Å, which is averaged out in the structure that is given."]}, "run_times": {"this_calculation": ["r²SCAN+rVV10 single point with independent-particle optics, with its SCF unconverged, 3 runs (48 atoms, 48 k-points, spin-polarised): from 31 min (399 empty bands) to 73 min (1 k-point for the optics, 219 empty bands) on 32 vCPUs, summing to 2.4 h.", "r²SCAN+rVV10 single point with independent-particle optics (48 atoms, 48 k-points, 399 empty bands, k·p interpolation between the k-points, spin-polarised): 6.7 h on 32 vCPUs (Intel Xeon).", "r²SCAN+rVV10 single point with independent-particle optics, out of memory (48 atoms, 48 k-points, 1 k-point for the optics, 219 empty bands, spin-polarised): 14 s on 32 vCPUs (Intel Xeon).", "Together these used 293 vCPU-hours."]}}